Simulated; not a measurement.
{"formula": "Ba3SrAu4", "space_group": "Im-3m", "property": "optical response and colour of a metal", "method": {"name": "r²SCAN", "program": "dft", "known_error": "In our tests on 21 metals, its reflectance near 633 nm missed the measured one by 4 percentage points in the median, but by 19 to 28 in copper, TiN and AuAl₂, and in an earlier test by 38 in VN."}, "notes": ["The spectrum is that of independent particles, without local fields or spin–orbit coupling. The free electrons' damping isn't calculated, but taken as 0.1 eV. The transitions between bands are smeared by 0.1 eV, and their lifetimes, which would smooth peaks and dips, are left out.", "A reflectance is a flat surface's at normal incidence, and the colour is that of its mirror reflection in daylight. They and ε are means over polarisations. The film is free-standing and has that mean ε, and the sunlight is AM1.5G. The sphere is far smaller than the wavelength, and a value for a range is a mean over photon energy. The dip is the lowest clear local minimum from 390 to 750 nm, and its place is only rough.", "r²SCAN puts the filled d bands of Au too high, so any transitions from them begin too low, in a true metal by some tenths of an eV.", "The lowest plasmon is taken as the first energy at which ε₁ rises through zero with an ε₂ under 2, or under 5 if that zero is sharp. The strongest peak of energy loss can lie far higher."], "values": {"unscreened_plasma_energy_of_free_electrons_eV": 5.15, "lowest_plasmon_eV": 2.71, "interband_onset_eV": null, "width_of_clear_window_above_plasmon_eV": 0.0, "reflectance_percent": {"450 nm": 18, "550 nm": 39, "633 nm": 49, "650 nm": 49}, "permittivity_at_633_nm": {"ε1": -3.2, "ε2": 7.0}, "dip_in_reflectance": {"wavelength_nm": 430, "reflectance_percent": 11}, "interband_ε2": {"0.5 eV": 22, "0.75 eV": 7.0, "1 eV": 6.2, "1.25 eV": 5.9, "1.5 eV": 6.7, "2 eV": 6.2, "3 eV": 2.2, "5 eV": 5.7}, "plasmonic_quality_−ε1/ε2_at_633_nm": 0.46, "colour_CIELAB": {"L*": 70, "a*": -5, "b*": 27, "C*": 28}, "sunlight_absorbed_by_an_opaque_piece_percent": 45, "daylight_through_a_10_nm_film_percent": 56, "absorption_of_a_small_sphere_in_water_um2_per_um3": {"400 to 700 nm": 33, "700 to 1350 nm": 14}, "mean_interband_ε2_from_800_to_2500_nm": 8.1}, "structure": {"cell": {"a": 7.894}, "sites": [["Ba", "6b", 0, 0.5, 0.5], ["Sr", "2a", 0, 0, 0], ["Au", "8c", 0.25, 0.25, 0.25]], "relaxed_in": "r²SCAN", "starting_structure": "a calculated one from the Alexandria database"}, "ground_state": {"method": "r²SCAN", "program": "dft", "energy_above_hull_meV_per_atom": 39, "magnetic_order": "none"}, "notes_on_the_results": {"notes": ["With the transitions between bands, the lowest plasmon lies at 2.71 eV, where the mean ε₁ rises through zero and ε₂, with the free electrons' part, is 2.6. With such a loss a zero counts only if its width is under a fifth of its energy, and this one's width is 0.51 eV.", "Up to 8 eV, the mean ε₂ of the transitions between bands has local peaks of 8.6 at 3.6 eV, 8.0 at 4.7 eV and 4.5 at 6.9 eV. It is already over 1 at 0.3 eV, the lowest energy that is looked at, so no onset is given. It is over 1 at the plasmon, so no clear window, in which it would stay under 1, opens there.", "Between 0.5 and 5 eV, a small sphere of it in water absorbs with its most prominent peak at 2.56 eV, where its cross-section for each volume is 54 μm² per μm³ and ε is −1.3 + 3.8i. By 5 eV that cross-section has risen further, to 82. The sphere's plasmon needs ε₁ near −3.5 and a small ε₂."]}, "run_times": {"this_property": ["r²SCAN single point with independent-particle optics (8 atoms, 7×7×7 k-mesh, 149 bands, k·p interpolation between the k-points): 47 s on 4 vCPUs (AMD EPYC)."]}}